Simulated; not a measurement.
{"fragment": "AlCl3", "formula": "AlCl3", "covered_by": "Al*, 19 in the cell, or 16.4 a nm²", "face": "Al₃Sc(111)", "about": "Part of a network of reactions for the thermal atomic layer deposition of Al3Sc on itself. The slab was cut from the crystal at rev-vdW-DF2's lattice (a = 4.094 Å), and is 7.3 Å thick, with its lowest 50% of atoms held and Al and Sc outermost. In rev-vdW-DF2 it had the lowest surface energy of 9 endings of 5 low-index faces that aren't polar, each in its smallest cell, at chemical potentials midway between those of the film's equilibria with its two neighbouring solids. In rev-vdW-DF2's tests of this slab with Cl, CO and an adatom, a finer k-mesh than the energies' moved an energy of adsorption by up to 0.03 eV (2.3%), a wider cell (where the site was the same) by 0.04 eV (2.8%), and more held layers by 0.11 eV (7.6%), where the percentages are of those energies' mean size.", "method": "Plane-wave PAW DFT in our DFT code. rev-vdW-DF2 made the structures and vibrations, from starts that learned potentials proposed, and r²SCAN+rVV10, optB88-vdW and RPBE are single points on those structures. optB88-vdW is close kin to rev-vdW-DF2, so their agreement shows little. RPBE has no dispersion, so it binds large fragments too weakly, to the slab and to each other. A star marks what is adsorbed. Energies are electronic, with no zero-point energy unless they say so. PET-MAD ran with D3 dispersion. The slab is Al48Sc16, with its lowest 32 atoms held, in a cell of 1.16 nm² by 27.5 Å, with a dipole correction. Its k-mesh is 2×2 shifted for structures and 3×3 shifted for energies, which are extrapolated from a Gaussian smearing of 0.2 eV. Each energy had a search for lower electronic states. rev-vdW-DF2's also tested for a magnet, and the other methods have spin only where it found one. In a bond or a structure the slab's atoms are marked (s) and the layer's (l), and z is from the slab's highest atom under the layer alone. Atoms count as bonded within 1.22 times the sum of their covalent radii plus 0.1 Å, and hollows of different stacking aren't told apart. Wavenumbers are with the slab held still, so by the reduced mass the stretch of a bond to one of its atoms is too low, by up to about half where that atom is much the lighter. The layer is held still too, so the stretch of a heavy atom's bond to one of its light atoms can be several times too low. The layer serves as the surface. Its atoms stay near their places in the lowest arrangement found in which all touch the slab, and none of the slab's moves by over about 1.8 Å. Each energy is taken against that layer alone. Whatever the equation names is added to the whole layer. Whether such a layer would form, or last at a process's temperature, isn't tested here.", "the_layer_alone_in_rev-vdW-DF2": {"copies_by_their_bonds": {"Al to 2 Al and 1 Sc": 5, "Al to 1 Al": 5, "Al to 1 Al and 1 Sc": 4, "Al to 1 Sc": 2, "Al to 3 Al": 2, "Al to 2 Al": 1}, "contacts_of_bonding_length_between_copies": {"Al–Al": 57}}, "known_errors": ["Against 9 binding energies of H, O and small molecules on Ru, Rh and Ir, derived from measurements, the mean absolute error was 0.33 eV (29% of the mean size) in rev-vdW-DF2, 0.49 (43%) in r²SCAN+rVV10, 0.33 (29%) in optB88-vdW and 0.29 (25%) in RPBE. In rev-vdW-DF2, all of them were too strong. RPBE's error is mostly that of NH₃ and two alkanes, which it binds too weakly or not at all. In rev-vdW-DF2, 7 differences between them of over 0.2 eV (0.61 on average) were 25% off, and 100% had the right sign. So rev-vdW-DF2 missed our pass mark (0.2 eV and 25%, with differences under 50% off and 85% right in sign). Trends between faces are barely tested. No measured case had a halogen, a precursor or a large ligand, or was on Mo or a compound.", "In all 26 whole reactions that were checked against tabulated enthalpies (of metal halides, carbonyls and RuO₄), all four methods put the way from the gaseous precursor to the film too far uphill, by a mean 1.6 to 1.9 eV a molecule (47% to 57% of the mean size). Their spread doesn't show this error, and how it's shared among the steps is unknown.", "That check is of clean faces. Among spectators only two values were checked, water's binding among O on Ru and CO's barrier to burning among O on Rh (with 0.44 of a layer, against the measured 0.5), and the mean absolute error was 0.18 eV (20% of the mean size) in rev-vdW-DF2, 0.33 (37%) in r²SCAN+rVV10, 0.18 (21%) in optB88-vdW and 0.27 (30%) in RPBE. These are too few for a pass.", "A lower arrangement may exist. A fragment that is no step's reactant has seldom had such a start.", "Of 161 random states and tops on covered faces, a search twice as long from another seed found one lower by over 0.1 eV for 29 (18%), by 1.12 eV at most, and only a higher one for 25. It found one for 1 of the 2 that had none.", "In 14 random cases with no spin in the narrower cells, VASP's r²SCAN+rVV10 gave the saddles' heights over their two ends within 0.008 eV of this program's on average (1.0% of their mean size), and 0.04 eV at worst."], "search": "The learned potential PET-MAD relaxed 112 starts, and then 64 changes to the lowest. The starts brought the free molecule down onto the layer, and as that could bond its centre to the surface, 48 more were docked. Another learned potential relaxed the lowest again, with more starts. DFT relaxed 5 of the proposed structures.", "reaction": "AlCl3(g) → AlCl3*", "its_energy_eV": {"covered": {"rev-vdW-DF2": -1.84, "r²SCAN+rVV10": -1.63, "optB88-vdW": -1.89, "RPBE": -1.0, "range": "0.89 eV, 56% of their mean size (0.26 eV without RPBE)", "signs": "agree"}, "clean": {"rev-vdW-DF2": -1.8, "r²SCAN+rVV10": -1.85, "optB88-vdW": -1.84, "RPBE": -0.9}}, "rise_from_the_clean_face_eV": {"rev-vdW-DF2": -0.04, "r²SCAN+rVV10": 0.22, "optB88-vdW": -0.05, "RPBE": -0.1, "range": "0.32 eV, 312% of their mean size (0.27 eV without RPBE)", "signs": "differ"}, "in_rev-vdW-DF2": {"bonded": "Al to 5 Al; Cl to 1 Al (×3)", "bonded_on_the_clean_face": "Al to 2 Al and 1 Sc; Cl to 1 Al and 1 Sc; Cl to 1 Sc", "bonds_to_the_slab_Å": {"Al1–Al(l)": [2.75, 2.81, 2.83, 3.13, 3.17], "Cl2–Al(l)": [2.44], "Cl3–Al(l)": [2.5], "Cl4–Al(l)": [2.42]}, "own_bonds_Å": {"Al1–Cl2": 2.35, "Al1–Cl3": 2.31, "Al1–Cl4": 2.33}, "bader_charge_e": -1.24, "bader_charges_e": {"Al1": 1.33, "Cl2": -0.86, "Cl3": -0.85, "Cl4": -0.86}, "work_function_eV": {"the_layer_alone": 4.2, "with_it": 4.51}, "wavenumbers_cm-1": "56 58 63 111 116 124 140 156 176 308 319 321", "structure_Å": "Al1 0.00 0.00 4.44; Cl2 0.52 1.99 5.57; Cl3 1.42 -1.52 5.46; Cl4 -1.99 -0.50 5.55; Al(l) -1.03 1.25 2.11; Al(l) 0.92 2.76 3.28; Al(l) -0.51 -1.38 2.12; Al(l) 1.53 0.37 2.11; Al(l) -2.93 -0.45 3.31; Al(l) 1.74 -2.41 3.15"}, "doubts": ["Some of these results are doubtful; see the notes after them."], "notes_on_the_results": {"doubts": ["AlCl3* moves distant atoms of the slab or the layer by up to 0.62 Å, so its energy may include a change of the face itself.", "In rev-vdW-DF2 1 of 5 starts of AlCl3* didn't stay as they were. The lowest of those moved an atom of the surface by 1.6 Å, 0.08 eV above the given state."]}, "run_times": ["a search for a fragment's layers with the learned potential PET-MAD (84 atoms): 1,716 s on 16 vCPUs (AMD EPYC).", "anneals by molecular dynamics, and relaxations with a learned potential, and not DFT (83 atoms): 96 s on one shared H100.", "relaxations with a learned potential, and not DFT, 2 runs (83 to 87 atoms): 1 to 24 s each on one shared H100.", "rev-vdW-DF2 relaxation of a slab in our DFT code, 10 runs (83 to 87 atoms): 44 to 125 s each on 16 vCPUs (AMD EPYC, Intel Xeon).", "rev-vdW-DF2 single point on a slab in our DFT code, with a search for lower electronic states, 4 runs (83 to 87 atoms): 43 to 574 s each on 16 vCPUs (AMD EPYC, Intel Xeon).", "a search for a fragment's poses with the learned potential PET-MAD (87 atoms): 799 s on 16 vCPUs (Intel Xeon).", "r²SCAN+rVV10 single point on a slab in our DFT code, with a search for lower electronic states, 2 runs (83 to 87 atoms): 102 to 122 s each on 16 vCPUs (AMD EPYC, Intel Xeon).", "optB88-vdW single point on a slab in our DFT code, with a search for lower electronic states, 2 runs (83 to 87 atoms): 33 to 40 s each on 16 vCPUs (AMD EPYC).", "RPBE single point on a slab in our DFT code, with a search for lower electronic states, 2 runs (83 to 87 atoms): 22 to 32 s each on 16 vCPUs (AMD EPYC).", "rev-vdW-DF2 force constants of an adsorbate by finite differences in our DFT code (87 atoms): 260 s on 16 vCPUs (AMD EPYC)."]}